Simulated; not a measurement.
{"series": "The In–Y system: Hall coefficients", "what_changes": "the structure, and the share of Y where the formulas differ", "about": "These values are gathered from the members' own records, and the series may have further members that aren't given here. A pair of members is compared in the methods that have both. The methods disagree on it if two put it in opposite orders, each by more than any stated margin, and it's otherwise too close to tell if one is within that margin. Signs are counted likewise. A percentage is null where the mean size is within the margin. Agreement between methods doesn't show that they're right.", "quantities": [{"quantity": "the mean weak-field Hall coefficient at 295 K, for equal mean free paths, in 1e-10 m³/C", "methods_and_checks": ["Plane-wave PAW DFT, on perfect crystals at zero pressure, some of which may really be disordered, or stable only at another pressure or temperature. The main method is r²SCAN. Every method takes the main one's 0 K lattice. The transport is semiclassical, and the scattering isn't calculated: all states are assumed to have equal paths. The mean is a third of the Hall tensor's trace, and is negative for electrons. Our Hall coefficients missed their lab check, which was fixed beforehand for equal paths. In 15 nonmagnetic compounds at room temperature, two of them silicides and none an aluminide, the main method's differed from the measured ones by a median 59%, with one sign wrong, and 5 of 14 elements' signs were wrong too. For equal times the compounds' differed by 57%, with no sign wrong. With the phonons' own scattering they differed by 39%, with no sign wrong, in the 14 that gave a value. Most of the measurements are of films or were read off figures, and three doubtful ones were left out. Other studies of three of our worst misses, which we looked for only afterwards, differ from those used by up to tenfold and lie nearer to ours, so these figures may overstate our errors up to twofold."], "members": [{"member": "YIn3 (Pm-3m)", "r²SCAN": -0.925, "PBEsol": -0.296, "LAK": -1.61, "HSE06": -0.921, "r²SCAN with spin–orbit coupling": -0.807}, {"member": "Y3In5 (Cmcm)", "note": "In HSE06 the program warned of a possible lower state, with a gap or unpaired spins, though true metals can get that warning too. None was searched for. The mean Hall coefficient's sign depends on the scattering: r²SCAN's for equal paths is the opposite of that for equal times, and so may be wrong. In r²SCAN its bands' parts of the mean Hall coefficient for equal paths nearly cancel, so unequal scattering could change even its sign. In r²SCAN, PBEsol, LAK and r²SCAN with spin–orbit coupling the Hall tensor's terms change sharply with energy, which our row of energies may not resolve, so at 295 K it may be 10% off or more.", "r²SCAN": 0.109, "PBEsol": 0.446, "LAK": 0.088, "HSE06": 0.147, "r²SCAN with spin–orbit coupling": 0.069}, {"member": "YIn (Pm-3m)", "r²SCAN": -6.12, "PBEsol": -6.01, "LAK": -6.47, "HSE06": -5.92, "r²SCAN with spin–orbit coupling": -6.16}], "agreement": {"margin": 0.05, "all methods": {"on_each_member's_sign": {"agree": 3, "disagree": 0}, "on_each_pair's_order": {"agree": 3, "disagree": 0}}, "PBEsol against r²SCAN": {"on_each_member's_sign": {"agree": 3, "disagree": 0}, "on_each_pair's_order": {"agree": 3, "disagree": 0}, "mean_difference": 0.359, "mean_absolute_difference_as_percent_of_the_mean_size": 15.0, "mean_absolute_difference_in_changes_between_members_as_percent_of_their_mean_size": 8.3}, "LAK against r²SCAN": {"on_each_member's_sign": {"agree": 3, "disagree": 0}, "on_each_pair's_order": {"agree": 3, "disagree": 0}, "mean_difference": -0.352, "mean_absolute_difference_as_percent_of_the_mean_size": 14.8, "mean_absolute_difference_in_changes_between_members_as_percent_of_their_mean_size": 10.7}, "HSE06 against r²SCAN": {"on_each_member's_sign": {"agree": 3, "disagree": 0}, "on_each_pair's_order": {"agree": 3, "disagree": 0}, "mean_difference": 0.0807, "mean_absolute_difference_as_percent_of_the_mean_size": 3.4, "mean_absolute_difference_in_changes_between_members_as_percent_of_their_mean_size": 3.1}, "r²SCAN with spin–orbit coupling against r²SCAN": {"on_each_member's_sign": {"agree": 3, "disagree": 0}, "on_each_pair's_order": {"agree": 3, "disagree": 0}, "mean_difference": 0.0127, "mean_absolute_difference_as_percent_of_the_mean_size": 2.8, "mean_absolute_difference_in_changes_between_members_as_percent_of_their_mean_size": 2.5}}}, {"quantity": "the mean weak-field Hall coefficient at 295 K, for equal relaxation times, in 1e-10 m³/C", "methods_and_checks": ["Plane-wave PAW DFT, on perfect crystals at zero pressure, some of which may really be disordered, or stable only at another pressure or temperature. The main method is r²SCAN. Every method takes the main one's 0 K lattice. The transport is semiclassical, and the scattering isn't calculated: all states are assumed to have equal times. The mean is a third of the Hall tensor's trace, and is negative for electrons. Our Hall coefficients missed their lab check, which was fixed beforehand for equal paths. In 15 nonmagnetic compounds at room temperature, two of them silicides and none an aluminide, the main method's differed from the measured ones by a median 59%, with one sign wrong, and 5 of 14 elements' signs were wrong too. For equal times the compounds' differed by 57%, with no sign wrong. With the phonons' own scattering they differed by 39%, with no sign wrong, in the 14 that gave a value. Most of the measurements are of films or were read off figures, and three doubtful ones were left out. Other studies of three of our worst misses, which we looked for only afterwards, differ from those used by up to tenfold and lie nearer to ours, so these figures may overstate our errors up to twofold."], "members": [{"member": "YIn3 (Pm-3m)", "r²SCAN": -3.52, "PBEsol": -3.31, "LAK": -3.81, "HSE06": -3.5, "r²SCAN with spin–orbit coupling": -3.6}, {"member": "Y3In5 (Cmcm)", "note": "In HSE06 the program warned of a possible lower state, with a gap or unpaired spins, though true metals can get that warning too. None was searched for. The mean Hall coefficient's sign depends on the scattering: r²SCAN's for equal paths is the opposite of that for equal times, and so may be wrong. In r²SCAN its bands' parts of the mean Hall coefficient for equal paths nearly cancel, so unequal scattering could change even its sign. In r²SCAN, PBEsol, LAK and r²SCAN with spin–orbit coupling the Hall tensor's terms change sharply with energy, which our row of energies may not resolve, so at 295 K it may be 10% off or more.", "r²SCAN": -4.05, "PBEsol": -4.07, "LAK": -3.93, "HSE06": -4.17, "r²SCAN with spin–orbit coupling": -4.12}, {"member": "YIn (Pm-3m)", "r²SCAN": -11.8, "PBEsol": -13.1, "LAK": -12.2, "HSE06": -9.66, "r²SCAN with spin–orbit coupling": -11.9}], "agreement": {"margin": 0.05, "all methods": {"on_each_member's_sign": {"agree": 3, "disagree": 0}, "on_each_pair's_order": {"agree": 3, "disagree": 0}}, "PBEsol against r²SCAN": {"on_each_member's_sign": {"agree": 3, "disagree": 0}, "on_each_pair's_order": {"agree": 3, "disagree": 0}, "mean_difference": -0.37, "mean_absolute_difference_as_percent_of_the_mean_size": 7.9, "mean_absolute_difference_in_changes_between_members_as_percent_of_their_mean_size": 18.2}, "LAK against r²SCAN": {"on_each_member's_sign": {"agree": 3, "disagree": 0}, "on_each_pair's_order": {"agree": 3, "disagree": 0}, "mean_difference": -0.19, "mean_absolute_difference_as_percent_of_the_mean_size": 4.2, "mean_absolute_difference_in_changes_between_members_as_percent_of_their_mean_size": 6.3}, "HSE06 against r²SCAN": {"on_each_member's_sign": {"agree": 3, "disagree": 0}, "on_each_pair's_order": {"agree": 3, "disagree": 0}, "mean_difference": 0.68, "mean_absolute_difference_as_percent_of_the_mean_size": 11.8, "mean_absolute_difference_in_changes_between_members_as_percent_of_their_mean_size": 27.3}, "r²SCAN with spin–orbit coupling against r²SCAN": {"on_each_member's_sign": {"agree": 3, "disagree": 0}, "on_each_pair's_order": {"agree": 3, "disagree": 0}, "mean_difference": -0.0833, "mean_absolute_difference_as_percent_of_the_mean_size": 1.3, "mean_absolute_difference_in_changes_between_members_as_percent_of_their_mean_size": 0.4}}}, {"quantity": "the mean weak-field Hall coefficient at 295 K, for the phonons' own scattering, in 1e-10 m³/C", "methods_and_checks": ["Plane-wave PAW DFT, on perfect crystals at zero pressure, some of which may really be disordered, or stable only at another pressure or temperature. The main method is r²SCAN. The linearised Boltzmann equation was solved at 295 K, at each functional's own 0 K lattice and without spin–orbit coupling, with harmonic phonons and their couplings from density-functional perturbation theory. It leaves out thermal expansion, anharmonicity, defects and all other scattering. The mean is a third of the Hall tensor's trace, and is negative for electrons. Our Hall coefficients missed their lab check, which was fixed beforehand for equal paths. In 15 nonmagnetic compounds at room temperature, two of them silicides and none an aluminide, the main method's differed from the measured ones by a median 59%, with one sign wrong, and 5 of 14 elements' signs were wrong too. For equal times the compounds' differed by 57%, with no sign wrong. With the phonons' own scattering they differed by 39%, with no sign wrong, in the 14 that gave a value. Most of the measurements are of films or were read off figures, and three doubtful ones were left out. Other studies of three of our worst misses, which we looked for only afterwards, differ from those used by up to tenfold and lie nearer to ours, so these figures may overstate our errors up to twofold."], "members": [{"member": "YIn3 (Pm-3m)", "r²SCAN": -3.39, "PBEsol": -3.16, "RPBE": -3.1}, {"member": "YIn (Pm-3m)", "r²SCAN": -7.94, "PBEsol": -10.2, "RPBE": -8.05}], "agreement": {"margin": 0.05, "all methods": {"on_each_member's_sign": {"agree": 2, "disagree": 0}, "on_each_pair's_order": {"agree": 1, "disagree": 0}}, "PBEsol against r²SCAN": {"on_each_member's_sign": {"agree": 2, "disagree": 0}, "on_each_pair's_order": {"agree": 1, "disagree": 0}, "mean_difference": -1.01, "mean_absolute_difference_as_percent_of_the_mean_size": 22.0, "mean_absolute_difference_in_changes_between_members_as_percent_of_their_mean_size": 54.7}, "RPBE against r²SCAN": {"on_each_member's_sign": {"agree": 2, "disagree": 0}, "on_each_pair's_order": {"agree": 1, "disagree": 0}, "mean_difference": 0.09, "mean_absolute_difference_as_percent_of_the_mean_size": 3.5, "mean_absolute_difference_in_changes_between_members_as_percent_of_their_mean_size": 8.8}}}, {"quantity": "the transverse magnetoresistance at 295 K, in 10 T and for a path of 10 nm, in %", "methods_and_checks": ["Plane-wave PAW DFT, on perfect crystals at zero pressure, some of which may really be disordered, or stable only at another pressure or temperature. The main method is r²SCAN. Every method takes the main one's 0 K lattice. The transport is semiclassical, and the scattering isn't calculated: all states are assumed to have equal paths. It's a mean over three axes at right angles, and has no lab check."], "members": [{"member": "YIn3 (Pm-3m)", "r²SCAN": 1.6, "PBEsol": 1.9, "LAK": 1.5, "HSE06": 1.6, "r²SCAN with spin–orbit coupling": 1.6}, {"member": "Y3In5 (Cmcm)", "note": "In HSE06 the program warned of a possible lower state, with a gap or unpaired spins, though true metals can get that warning too. None was searched for.", "r²SCAN": 4.2, "PBEsol": 4.1, "LAK": 4.1, "HSE06": 4.0, "r²SCAN with spin–orbit coupling": 4.7}, {"member": "YIn (Pm-3m)", "r²SCAN": 0.74, "PBEsol": 0.73, "LAK": 0.79, "HSE06": 0.71, "r²SCAN with spin–orbit coupling": 0.75}], "agreement": {"margin": 0.01, "all methods": {"on_each_member's_sign": {"agree": 3, "disagree": 0}, "on_each_pair's_order": {"agree": 3, "disagree": 0}}, "PBEsol against r²SCAN": {"on_each_member's_sign": {"agree": 3, "disagree": 0}, "on_each_pair's_order": {"agree": 3, "disagree": 0}, "mean_difference": 0.0633, "mean_absolute_difference_as_percent_of_the_mean_size": 6.3, "mean_absolute_difference_in_changes_between_members_as_percent_of_their_mean_size": 11.6}, "LAK against r²SCAN": {"on_each_member's_sign": {"agree": 3, "disagree": 0}, "on_each_pair's_order": {"agree": 3, "disagree": 0}, "mean_difference": -0.05, "mean_absolute_difference_as_percent_of_the_mean_size": 3.8, "mean_absolute_difference_in_changes_between_members_as_percent_of_their_mean_size": 4.3}, "HSE06 against r²SCAN": {"on_each_member's_sign": {"agree": 3, "disagree": 0}, "on_each_pair's_order": {"agree": 3, "disagree": 0}, "mean_difference": -0.0767, "mean_absolute_difference_as_percent_of_the_mean_size": 3.5, "mean_absolute_difference_in_changes_between_members_as_percent_of_their_mean_size": 5.8}, "r²SCAN with spin–orbit coupling against r²SCAN": {"on_each_member's_sign": {"agree": 3, "disagree": 0}, "on_each_pair's_order": {"agree": 3, "disagree": 0}, "mean_difference": 0.17, "mean_absolute_difference_as_percent_of_the_mean_size": 7.8, "mean_absolute_difference_in_changes_between_members_as_percent_of_their_mean_size": 14.5}}}]}